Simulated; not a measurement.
{"formula": "Ni8Al", "space_group": "I4/mmm", "property": "relaxed structure and formation energy", "method": {"name": "r²SCAN", "program": "dft", "known_error": "On magnetic metals in our tests, it missed measured formation enthalpies by 0.08 eV per atom and volumes by 2% on average. Its competing phases and elements may have used one too. Put on one zero, their energies agreed within 0.13 meV per atom in nine of ten, but about one magnetic run in fifty ended in another state."}, "notes": ["A learned potential took the relaxation's first steps, and DFT finished it. No distortion of lower symmetry was looked for, except any that an order of spins or orbitals brings, so the crystal may be unstable against one.", "The hull is built from a list of measured and predicted phases of these elements, in the same method. Most of those were relaxed by a learned potential and then loosely by DFT, which in a few left the potential's cell as it was.", "In our tests the cohesive energies of 22 transition metals missed by 0.4 eV per atom on average, and a compound carries its elements' errors in proportion.", "The states at the Fermi level are averaged over about 0.1 eV.", "A label such as Ni1 counts that element's sites, in the structure's order.", "The formation energy is relative to ferromagnetic fcc Ni and fcc Al.", "Our list of phases has no other structure of this formula, so none was compared.", "r²SCAN can give a metal moments that are too large, or that the real one lacks, and can choose the wrong order."], "values": {"formation_energy_eV_per_atom": -0.165, "energy_above_hull_meV_per_atom": 24, "cohesive_energy_eV_per_atom": 4.7, "band_gap_eV": 0.0, "states_at_fermi_level_per_eV_per_atom": 0.85, "unenhanced_sommerfeld_coefficient_mJ_per_K2_per_mol_of_atoms": 2.01, "density_g_per_cm3": 8.56, "volume_Å3_per_atom": 10.7, "magnetic_order": "ferromagnetic", "kind_of_order_is_decided_in_this_method": true, "net_moment_μB_per_formula_unit": 4.07, "dimensions_of_bonding": 3, "is_polar": false, "nearest_neighbours_Å": {"Ni–Ni": 2.45, "Ni–Al": 2.48}, "neighbours": {"Ni1": "10 Ni (4 at 2.46, 4 at 2.48 and 2 at 2.49 Å) and 2 Al at 2.48 Å [cuboctahedron]", "Ni2": "11 Ni (1 at 2.45, 6 at 2.46 and 4 at 2.48 Å) and 1 Al at 2.48 Å [cuboctahedron]", "Al": "12 Ni at 2.48 Å [cuboctahedron]"}, "shortest_distances_of_other_pairs_Å": {"Al–Al": 3.51}, "lowest_mixture_of_other_formulas": [{"formula": "Ni", "share_of_atoms": 0.556}, {"formula": "Ni3Al", "space_group": "Pm-3m", "share_of_atoms": 0.444, "formation_energy_eV_per_atom": -0.424, "structure_is_from": "the Materials Project"}], "energy_above_that_mixture_meV_per_atom": 24}, "structure": {"cell": {"a": 7.411, "c": 3.506}, "sites": [["Ni", "8h", 0.3322, 0.3322, 0], ["Ni", "8i", 0.3348, 0, 0], ["Al", "2a", 0, 0, 0]], "relaxed_in": "r²SCAN", "before_relaxation": {"source": "a calculated one from the Alexandria database", "space_group": "I4/mmm", "cell": {"a": 7.49, "c": 3.544}, "sites": [["Ni", "8h", 0.3321, 0.3321, 0], ["Ni", "8i", 0.3345, 0, 0], ["Al", "2a", 0, 0, 0]]}}, "notes_on_the_results": {"notes": ["The relaxed crystal is itself among the listed phases, one from Alexandria."]}, "run_times": {"relaxation_and_ground_state": ["The learned potential PET-OMat, first guess at the structure, which DFT may not use (9 atoms): 9 s on 4 vCPUs (AMD EPYC).", "r²SCAN single point, 5 runs (9 atoms): from 7 s (81 k-points, spin-polarised) to 23 s (1,029 k-points, spin-polarised) on 4 vCPUs (AMD EPYC), summing to 72 s.", "r²SCAN single point, 5 runs (spin-polarised): from 9 s (18 atoms, 324 k-points, light settings) to 31 s (36 atoms, 160 k-points, light settings) on 16 vCPUs, summing to 96 s.", "r²SCAN relaxation, 2 runs (spin-polarised, 5 steps): 11 s (9 atoms, 375 k-points) and 27 s (18 atoms, 192 k-points) on 16 vCPUs (AMD EPYC).", "r²SCAN single point (9 atoms, 648 k-points, spin-polarised, light settings): 65 s on 4 vCPUs (AMD EPYC).", "r²SCAN single point, 4 runs (spin-polarised, light settings): from 24 s to 1.8 min (both of those: 9 atoms, 648 k-points) on 16 vCPUs (AMD EPYC), summing to 3.6 min.", "r²SCAN single point with band energies (9 atoms, 1,029 k-points, bands at 229 k-points, spin-polarised): 17 s on 16 vCPUs (AMD EPYC).", "Together these used 1.8 vCPU-hours."]}}